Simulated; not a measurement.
{"formula": "AuScO3", "space_group": "Cmmm", "property": "large polarons", "method": {"name": "r²SCAN, by Fröhlich's model and Feynman's solution of it, from the band masses, the Born charges and the vibrations at Γ", "program": "dft", "known_error": "In our tests on six simple semiconductors and halides, the electrons' coupling lay within 20% of the value that follows from measurements in five (listed by Devreese, arXiv:cond-mat/0004497) and was half of it in CuCl (whose measured phonon we took from memory), and holes, edges of d or f bands and compounds of Pb, Bi or Po weren't tested."}, "notes": ["Spin–orbit coupling is left out. Where an edge is made of the levels of Au, other than s levels, it can change that carrier's mass severalfold, and the other values change with the mass.", "Masses are in electron masses, at the polar phonons' energy from each band edge, and α is the Fröhlich coupling. The model leaves out short-range forces, which can trap a carrier whatever its α.", "Here k is in the reciprocal vectors of the cell that is given."], "caution": "Some of these results are doubtful; see the notes after them.", "structure": {"cell": {"a": 8.07, "b": 10.085, "c": 3.159}, "sites": [["Au", "2a", 0, 0, 0], ["Au", "2b", 0.5, 0, 0], ["Sc", "4f", 0.25, 0.25, 0.5], ["O", "4j", 0, 0.1312, 0.5], ["O", "8p", 0.1697, 0.3604, 0]], "relaxed_in": "r²SCAN", "starting_structure": "a calculated one from the Alexandria database"}, "values": {"electron_frohlich_coupling": 3.49, "electron_polaron_binding_meV": 200, "electron_polaron_mass_m_e": 9.6, "hole_frohlich_coupling": 2.42, "hole_polaron_binding_meV": 138, "hole_polaron_mass_m_e": 3.7, "mean_longitudinal_polar_phonon_meV": 54}, "ground_state": {"method": "r²SCAN", "program": "dft", "energy_above_hull_meV_per_atom": 49, "magnetic_order": "none"}, "notes_on_the_results": {"notes": ["ε∞ is 6.21 and ε₀ is 16.4, and 1/ε∞ − 1/ε₀, as a mean over directions, is 0.101. The longitudinal polar modes that screen most lie between 19 and 89 meV. One mean stands for them only roughly.", "Electrons, at the zone-boundary point k = (0, 1, 0.5): the conductivity mass is 4.0, and α uses ⟨√m⟩² = 4.3. Summed over the polar modes, α is 3.49, and with a mean phonon of 55 meV the length √(ħ/2mω) is 4.0 Å. The polaron is bound by 200 meV, and its mass is 9.6. By direction and band, the masses run from about 2.4 to 8.2 or more, so one mass stands for them only roughly. So heavy a carrier, with so short a length, may really be a small polaron, which this model doesn't describe.", "Holes, at the zone-boundary point k = (0, 0, 0.5): the conductivity mass is 2.0, and α uses ⟨√m⟩² = 2.2. Summed over the polar modes, α is 2.42, and with a mean phonon of 55 meV the length √(ħ/2mω) is 5.5 Å. The polaron is bound by 138 meV, and its mass is 3.7. With the band's anisotropy, the coupling is taken to add to the polaron's mass as α = 2.89 would in a round band. By direction and band, the masses run from about 1.2 to 5.1 or more, so one mass stands for them only roughly. So heavy a carrier, with so short a length, may really be a small polaron, which this model doesn't describe. Another valley at a point near k = (0, 0, 0.08), 0.06 eV further from the gap, is left out.", "With so narrow a calculated gap, ε∞ and a light band's mass can be far off, and the polarons' values with them.", "The remaining notes are on the crystal's structure and ground state.", "In our tests on compounds of Rh, Ir, Pd, Pt or Au with oxygen or a halogen, so narrow a gap in r²SCAN was typically 45 to 65% narrower than HSE06's, which may itself be too wide."]}, "run_times": {"this_property": ["r²SCAN DFPT Γ-point phonons, permittivity and Born charges with their ground state (10 atoms, 160 k-points, further k-points of its own for the field's response): 39 s on 16 vCPUs (Intel Xeon).", "r²SCAN single point with band energies, 5 runs (10 atoms, 72 k-points): from 6 s (bands at 18 k-points) to 12 s (bands at 56 k-points) on 4 vCPUs (Intel Xeon), summing to 46 s.", "Together these used 13 vCPU-minutes."]}}